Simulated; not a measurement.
{"formula": "Hf2ZrRhAu2Al3", "space_group": "Amm2", "property": "orbital make-up of the electronic states", "method": {"name": "r²SCAN, with Löwdin's projections of the states", "program": "our DFT code", "known_error": "In our tests on 61 crystals, our DFT code and VASP agreed within 0.05 eV on a centre and 1 point on a share nine times in ten, but another choice of orbitals often changes a share by 10 to 60% of itself, and typically moves a centre by 0.1 eV, or by 0.3 for an early metal's d and 0.7 for a metal's p."}, "notes": ["Our DFT code projects the states on free atoms' orbitals, made orthogonal by Löwdin's method, and our own script averages over energy, so counts and shares are approximate.", "A shell's centre is the mean energy of the middle 80% of its filled states, over all its element's atoms, and its marks are the means around their 10% and 90% points. Its count includes its share of the bonds, so a formally empty shell has one too.", "Energies are from the Fermi level, and states are counted down to −12 eV, or −17 for Hf 5d, Zr 4d and Al 3p. A shell may have gaps between its marks, so its centre is a mean and needn't be a level. Weight in a distant band can pull a mark far out, and the centre too.", "Densities of states are of both spins, and are converged to about 5%, except beside narrow peaks and in dips. Those at the Fermi level are averaged over about 0.1 eV, so beside a steep edge they take in its tail.", "The rest of the states lies in shells that aren't named, such as most elements' outer s, or in no orbital, as between the atoms. Most metals' empty p shells aren't projected on, so their neighbours' counts and shares take in part of that weight.", "These states are calculated without spin–orbit coupling, which would split Au 5d and Hf 5d."], "values": {"filled_shells": {"Hf 5d": {"electrons_per_atom": 3.0, "centre_eV": -2.38, "lower_mark_eV": -6.3, "upper_mark_eV": -0.3}, "Zr 4d": {"electrons_per_atom": 3.0, "centre_eV": -2.13, "lower_mark_eV": -6.1, "upper_mark_eV": -0.3}, "Rh 4d": {"electrons_per_atom": 8.4, "centre_eV": -3.12, "lower_mark_eV": -4.4, "upper_mark_eV": -1.5}, "Au 5d": {"electrons_per_atom": 9.4, "centre_eV": -5.77, "lower_mark_eV": -6.5, "upper_mark_eV": -4.5}, "Al 3p": {"electrons_per_atom": 2.5, "centre_eV": -3.2, "lower_mark_eV": -7.0, "upper_mark_eV": -0.5}}, "states_at_the_fermi_level_per_eV_per_atom": 0.41, "mean_states_per_eV_per_atom_in_ranges_from_the_fermi_level": {"−1.5 to 0 eV": 0.7, "−0.3 to 0 eV": 0.58, "0 to 0.3 eV": 0.37, "0 to 1.5 eV": 0.47}, "shares_at_the_fermi_level_percent": {"Hf 5d": 37, "Al 3p": 21, "Zr 4d": 19, "Rh 4d": 7, "Au 5d": 6, "the rest": 10}, "states_at_the_fermi_level_per_eV_per_atom_of_its_element": {"Hf 5d": 0.68, "Zr 4d": 0.72, "Rh 4d": 0.28, "Au 5d": 0.11, "Al 3p": 0.26}}, "structure": {"cell": {"a": 4.11, "b": 11.663, "c": 6.689}, "sites": [["Hf", "4d", 0, 0.2047, 0], ["Zr", "2a", 0, 0, 0.3835], ["Rh", "2a", 0, 0, 0.8001], ["Au", "4e", 0.5, 0.1686, 0.2945], ["Al", "2b", 0.5, 0, 0.0362], ["Al", "4e", 0.5, 0.1192, 0.6749]], "relaxed_in": "r²SCAN", "starting_structure": "a calculated one from the Open Quantum Materials Database"}, "ground_state": {"method": "r²SCAN", "program": "our DFT code", "energy_above_hull_meV_per_atom": 0, "magnetic_order": "none"}, "notes_on_the_results": {"notes": ["Within 1.5 eV of the Fermi level the density of states, per eV and atom and averaged over about 0.1 eV, is highest (0.89) at −0.65 eV. It stays above half of that from −1.53 to −0.08 eV, which reaches beyond those 1.5 eV. Within 1.5 eV of the Fermi level it is lowest (0.27) at +0.70 eV."]}, "run_times": {"this_property": ["Our DFT code, r²SCAN single point with density of states (9 atoms, 324 k-points, 2,304-point k-mesh for the density of states): 46 s on 16 vCPUs (AMD EPYC)."]}}